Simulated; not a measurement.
{"formula": "ScNi5P2", "space_group": "Immm", "property": "Bader charges", "method": {"name": "r²SCAN, with Bader's analysis of the density", "program": "our DFT code", "known_error": "In our tests on over 100 crystals, our DFT code's and VASP's mean charges of an element differed by 0.01 e in the median, and by about 0.3 e at most, in perchlorates, where our DFT code's match a calculation with all the electrons."}, "notes": ["A Bader charge is not an oxidation state: in a salt it's usually smaller, and in an alloy it also counts how the atoms share the space.", "Our own script averages the atoms' charges, and gives any maximum of the density on a bond between two like atoms of a non-metal or metalloid to those atoms.", "Electrons between the atoms, as in an electride, count as an atom's unless the density has a maximum there."], "caution": "The crystal's structure or ground state is in some doubt; see the notes after the results.", "values": {"mean_charges_e": {"Sc": 1.67, "Ni": -0.07, "P": -0.67}, "mean_basin_volumes_Å3": {"Sc": 10.7, "Ni": 11.6, "P": 14.2}}, "structure": {"cell": {"a": 3.555, "b": 6.402, "c": 8.528}, "sites": [["Sc", "2a", 0, 0, 0], ["Ni", "2d", 0.5, 0, 0.5], ["Ni", "8l", 0, 0.1911, 0.3496], ["P", "4j", 0.5, 0, 0.2468]], "relaxed_in": "r²SCAN", "starting_structure": "a calculated one from the Alexandria database"}, "ground_state": {"method": "r²SCAN", "program": "our DFT code", "energy_above_hull_meV_per_atom": 38, "magnetic_order": "ferromagnetic", "kind_of_order_is_decided_in_this_method": false}, "notes_on_the_results": {"notes": ["The remaining notes are on the crystal's structure and ground state.", "The magnetic order is undecided, since the lowest states are too close to rank with confidence. DFT often gives a metal weak moments that the real one lacks, so this one's may not be real."]}, "run_times": {"this_property": ["Our DFT code, r²SCAN single point with Bader charges (8 atoms, 864 k-points, spin-polarised): 39 s on 16 vCPUs (AMD EPYC)."]}}